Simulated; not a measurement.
{"formula": "YCrO3", "space_group": "R-3c", "property": "effective masses", "method": {"name": "r²SCAN+U without spin–orbit coupling or phonons, as the bare bands' conductivity masses, averaged over each edge's carriers at 300 K", "program": "The DFT code and BoltzTraP2 26.3.1"}, "notes": ["A carrier's mass is the harmonic mean over directions.", "The distance to the next band is the least at one k-point, among the states within 0.1 eV of the edge.", "The moments are held in their order, which a real crystal may have lost at 300 K. Another order, even of nearly the same energy, can halve or double a heavy mass.", "These masses can depend strongly on the U, and with the same U two codes differed by a quarter in one of our tests. Real carriers in such a crystal may hop as small polarons, which are left out.", "Coordinates of k are in the reciprocal axes of the conventional cell.", "The remaining notes are on the crystal's structure and ground state.", "In our tests on oxides, the gap in r²SCAN with a U missed measured ones by 0.5 eV on average, and was about as often too wide as too narrow.", "r²SCAN+U can choose the wrong magnetic order, or give one to a crystal that really has none."], "caution": "Some of these results are doubtful; see the notes after them.", "structure": {"cell": {"a": 5.439, "c": 12.804}, "sites": [["Y", "6a", 0, 0, 0.25], ["Cr", "6b", 0, 0, 0], ["O", "18e", 0.4071, 0, 0.25]], "relaxed_in": "r²SCAN+U (U = 1 eV on Cr)", "starting_structure": "a calculated one from the Open Quantum Materials Database"}, "values": {"electron_mass_mₑ": 1.2, "electron_masses_by_direction_mₑ": {"in the ab plane": 1.2, "along c": 1.4}, "electron_density_of_states_mass_mₑ": 6.4, "effective_density_of_conduction_states_at_300_K_per_cm3": 4.1e+20, "conduction_bottom_at": "Γ", "distance_to_the_next_conduction_band_of_its_spin_eV": 0.0, "hole_mass_mₑ": 3.5, "hole_masses_by_direction_mₑ": {"in the ab plane": 3.6, "along c": 3.5}, "hole_density_of_states_mass_mₑ": 8.0, "effective_density_of_valence_states_at_300_K_per_cm3": 5.6e+20, "valence_top_at": "zone-boundary point k = (0, 0.5, 1)", "distance_to_the_next_valence_band_of_its_spin_eV": 0.12}, "ground_state": {"method": "r²SCAN+U", "program": "dft", "energy_above_hull_meV_per_atom": 60, "magnetic_order": "antiferromagnetic"}, "notes_on_the_results": {"notes": ["Two bands of one spin meet at the conduction bottom, to within 5 meV.", "The remaining notes are on the crystal's structure and ground state.", "The crystal lies 60 meV per atom above another structure of this formula, one from the Materials Project in space group Pnma."], "on_the_method": {"known_error": "We have no test on magnets or on bands as narrow as its holes', whose masses depend strongly on the functional and the U, and whose real carriers often hop as small polarons."}}, "run_times": {"this_property": ["r²SCAN+U single point with band energies, 5 runs (10 atoms, 7×7×7 k-mesh, spin-polarised): from 8 s (bands at 90 k-points) to 21 s (bands at 320 k-points) on 16 vCPUs, summing to 63 s.", "r²SCAN+U single point with band energies (10 atoms, 7×7×7 k-mesh, bands at 1 k-point, spin-polarised): 20 s on 4 vCPUs (Intel Xeon).", "BoltzTraP2, band interpolation and Boltzmann transport (10 atoms, 10 bands, 620 irreducible k-points): 14 s on 4 vCPUs (Intel Xeon).", "Together these used 19 vCPU-minutes."]}}